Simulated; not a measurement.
{"formula": "TaPd2Ag", "space_group": "P4/mmm", "property": "optical response and colour of a metal", "method": {"name": "r²SCAN", "program": "dft", "known_error": "In our tests on 21 metals, its reflectance near 633 nm missed the measured one by 4 percentage points in the median, but by 19 to 28 in copper, TiN and AuAl₂, and in an earlier test by 38 in VN."}, "notes": ["The spectrum is that of independent particles, without local fields or spin–orbit coupling. The free electrons' damping isn't calculated, but taken as 0.1 eV. The transitions between bands are smeared by 0.1 eV, and their lifetimes, which would smooth peaks and dips, are left out.", "A reflectance is a flat surface's at normal incidence, and the colour is that of its mirror reflection in daylight. They and ε are means over polarisations. The film is free-standing and has that mean ε, and the sunlight is AM1.5G. The sphere is far smaller than the wavelength, and a value for a range is a mean over photon energy. The dip is the lowest clear local minimum from 390 to 750 nm, and its place is only rough.", "r²SCAN puts the filled d bands of Ag too high, so any transitions from them begin too low, in a true metal by some tenths of an eV.", "The lowest plasmon is taken as the first energy at which ε₁ rises through zero with an ε₂ under 2, or under 5 if that zero is sharp."], "values": {"unscreened_plasma_energy_of_free_electrons_eV": 5.97, "least_unscreened_plasma_energy_over_polarisations_eV": 5.55, "polarisation_of_plasmon_and_onset": "none, as they are those of the mean ε", "lowest_plasmon_eV": null, "interband_onset_eV": null, "reflectance_percent": {"450 nm": 45, "550 nm": 57, "633 nm": 60, "650 nm": 62}, "permittivity_at_633_nm": {"ε1": -6.7, "ε2": 15}, "dip_in_reflectance": {"wavelength_nm": 440, "reflectance_percent": 45}, "interband_ε2": {"0.5 eV": 80, "0.75 eV": 43, "1 eV": 30, "1.25 eV": 26, "1.5 eV": 25, "2 eV": 15, "3 eV": 14, "5 eV": 7.6}, "plasmonic_quality_−ε1/ε2_at_633_nm": 0.43, "colour_CIELAB": {"L*": 79, "a*": -1, "b*": 10, "C*": 10}, "sunlight_absorbed_by_an_opaque_piece_percent": 35, "daylight_through_a_10_nm_film_percent": 29, "width_of_hyperbolic_range_eV": 0.0, "absorption_of_a_small_sphere_in_water_um2_per_um3": {"400 to 700 nm": 18, "700 to 1350 nm": 4.5}, "mean_interband_ε2_from_800_to_2500_nm": 37}, "structure": {"cell": {"a": 2.866, "c": 7.857}, "sites": [["Ta", "1a", 0, 0, 0], ["Pd", "2h", 0.5, 0.5, 0.2406], ["Ag", "1b", 0, 0, 0.5]], "relaxed_in": "r²SCAN", "starting_structure": "a calculated one from the Alexandria database"}, "ground_state": {"method": "r²SCAN", "program": "dft", "energy_above_hull_meV_per_atom": 94, "magnetic_order": "none"}, "notes_on_the_results": {"notes": ["The free electrons' plasma energy is 5.97 eV (6.2 across c and 5.6 along c). The mean ε₁ first rises through zero at 2.80 eV, but with an ε₂ of 12 that is too damped to count as a plasmon. The mean ε has no plasmon up to 24 eV.", "Up to 8 eV, the mean ε₂ of the transitions between bands has a local peak of 15 at 3.4 eV. It is already over 1 at 0.3 eV, the lowest energy that is looked at, so no onset is given.", "At 633 nm, depending on the polarisation, it reflects 61% across c and 57% along c, a contrast of 5 points by the unrounded values.", "The absorption of a small sphere of it in water has no strong, clear peak between 0.5 and 5 eV, but rises to 70 μm² per μm³ by 5 eV. The sphere's plasmon needs ε₁ near −3.5 and a small ε₂.", "From 2.63 eV to 3.52 eV, ε₁ is negative for one polarisation and positive for another. But to count as hyperbolic it has to be larger in size than ε₂ in both, and no such range is 0.05 eV wide. Within that stretch it comes nearest at 3.40 eV, where ε is −4.0 + 15i across c and 4.8 + 17i along c."]}, "run_times": {"this_property": ["r²SCAN single point with independent-particle optics (4 atoms, 968 k-points, 484-point k-mesh for the optics, 72 bands, k·p interpolation between the k-points): 28 s on 4 vCPUs (AMD EPYC)."]}}